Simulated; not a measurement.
{"formula": "BaNi2Sn2", "space_group": "C2/m", "property": "relaxed structure and formation energy", "method": {"name": "r²SCAN", "program": "dft", "known_error": "On alloys and other crystals with few anions or none in our tests, it missed measured formation enthalpies by 0.05 eV per atom and volumes by 1.5% on average. Its competing phases and elements may have used any of our builds. Put on one zero, their energies agreed within 0.13 meV per atom in nine of ten, but about one magnetic run in fifty ended in another state."}, "notes": ["A learned potential took the relaxation's first steps, and DFT finished it. No distortion of lower symmetry was looked for, except any that an order of spins or orbitals brings, so the crystal may be unstable against one.", "The values with spin–orbit coupling rest on a further run, with no atom moved. All the others leave it out.", "The hull is built from a list of measured and predicted phases of these elements, in the same method. Most of those were relaxed by a learned potential and then loosely by DFT, which in a few left the potential's cell as it was.", "In our tests the cohesive energies of 22 transition metals missed by 0.4 eV per atom on average, and a compound carries its elements' errors in proportion.", "The states at the Fermi level are averaged over about 0.1 eV.", "The formation energy is relative to bcc Ba, ferromagnetic fcc Ni and grey Sn.", "r²SCAN puts grey tin, the reference for Sn, about 0.1 eV per atom too far below white tin, the metal (against the real difference in Mehl et al., arXiv:2010.07168). So a metal's formation energy can be about 0.1 eV too high for each Sn atom, as our fit to measured intermetallics also finds, with a wide scatter. That changes its energy above the hull only where elemental Sn is a competing phase."], "values": {"formation_energy_eV_per_atom": -0.416, "energy_above_hull_meV_per_atom": 30, "cohesive_energy_eV_per_atom": 3.99, "band_gap_eV": 0.0, "states_at_fermi_level_per_eV_per_atom": 0.52, "unenhanced_sommerfeld_coefficient_mJ_per_K2_per_mol_of_atoms": 1.24, "density_g_per_cm3": 7.01, "volume_Å3_per_atom": 23.33, "magnetic_order": "none", "formation_energy_with_spin_orbit_eV_per_atom": -0.417, "band_gap_with_spin_orbit_eV": 0.0, "states_at_fermi_level_with_spin_orbit_per_eV_per_atom": 0.53, "dimensions_of_bonding": 3, "is_polar": false, "nearest_neighbours_Å": {"Ni–Sn": 2.52, "Ba–Ni": 3.25}, "neighbours": {"Ba": "6 Ni (2 at 3.25 and 4 at 3.56 Å) and 10 Sn (4 at 3.66, 4 at 3.76 and 2 at 3.84 Å)", "Ni": "4 Sn (1 at 2.52, 2 at 2.54 and 1 at 2.59 Å), 2 Ni at 2.67 Å and 3 Ba (1 at 3.25 and 2 at 3.56 Å)", "Sn": "4 Ni (1 at 2.52, 2 at 2.54 and 1 at 2.59 Å), 3 Sn (2 at 3.34 and 1 at 3.66 Å) and 5 Ba (2 at 3.66, 2 at 3.76 and 1 at 3.84 Å)"}, "lowest_mixture_of_other_formulas": [{"formula": "Ni3Sn2", "space_group": "Pnma", "share_of_atoms": 0.5, "formation_energy_eV_per_atom": -0.215, "structure_is_from": "the Materials Project"}, {"formula": "BaSn", "space_group": "Cmcm", "share_of_atoms": 0.4, "formation_energy_eV_per_atom": -0.846, "structure_is_from": "the Materials Project"}, {"formula": "Ni", "share_of_atoms": 0.1}], "energy_above_that_mixture_meV_per_atom": 30}, "structure": {"cell": {"a": 11.752, "b": 4.399, "c": 4.729, "beta": 107.39}, "sites": [["Ba", "2a", 0, 0, 0], ["Ni", "4i", 0.2507, 0, 0.8408], ["Sn", "4i", 0.3371, 0, 0.3963]], "relaxed_in": "r²SCAN", "before_relaxation": {"source": "a calculated one, made by putting other elements into a structure from the Materials Project or the Crystallography Open Database and relaxing it with the learned potential PET-OMat", "space_group": "C2/m", "cell": {"a": 11.536, "b": 4.428, "c": 4.829, "beta": 107.3}, "sites": [["Ba", "2a", 0, 0, 0], ["Ni", "4i", 0.2526, 0, 0.8464], ["Sn", "4i", 0.3382, 0, 0.3998]]}}, "notes_on_the_results": {"notes": ["Another structure of this formula, one built by analogy with a form of BaNi₂Si₂, in space group Cmcm, lies 6 meV per atom above the crystal.", "No lower state came from starting with parallel or opposed spins."]}, "run_times": {"relaxation_and_ground_state": ["r²SCAN single point, 7 runs (5 atoms): from 10 s (288 k-points, light settings) to 68 s (288 k-points, spin-polarised, light settings) on 4 vCPUs, summing to 2.8 min.", "r²SCAN single point, 4 runs (10 atoms, 144 k-points, spin-polarised, light settings): 6 to 13 s each on 16 vCPUs, summing to 39 s.", "r²SCAN relaxation (5 atoms, 360 k-points, 6 steps): 18 s on 16 vCPUs (Intel Xeon).", "r²SCAN single point with band energies (5 atoms, 405 k-points, bands at 540 k-points): 11 s on 16 vCPUs (Intel Xeon).", "r²SCAN single point with density of states (5 atoms, 243 k-points, 1,944-point k-mesh for the density of states): 13 s on 16 vCPUs (Intel Xeon).", "r²SCAN+SOC single point with density of states (5 atoms, 243 k-points, 1,944-point k-mesh for the density of states): 31 s on 16 vCPUs (AMD EPYC).", "Together these used 41 vCPU-minutes."]}}